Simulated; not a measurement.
{"formula": "Ba3SbN", "space_group": "P6_3/mmc", "property": "electronic permittivity and Born charges", "method": {"name": "HSE06 perturbation theory, with the ions held, on the structure from r²SCAN+rVV10", "program": "dft", "known_error": "In our tests of HSE06 on 19 crystals without moments, the electronic permittivity was typically 2% from the measured one, and at worst 35% too low."}, "notes": ["The indices and the reflectance, at normal incidence, hold well below the gap and above the vibrations, and the polarisability is by Clausius and Mossotti's relation. A single permittivity is a mean over directions, and the single index and the reflectance follow from the mean electronic permittivity. The principal indices are listed lowest first, and the birefringence is their spread.", "Tensors have x along a and y in the plane of a and b, and a Born tensor is that of the atom at its site's listed position, with a row for each direction of the field.", "The structure's stability wasn't tested in HSE06.", "The values leave out spin–orbit coupling.", "The remaining notes are on the crystal's structure and ground state.", "Without spin–orbit coupling, a narrow gap in r²SCAN+rVV10 of a compound of Sb, Te, Hg or Tl can be too wide as well as too narrow."], "caution": "Some of these results are doubtful; see the notes after them.", "values": {"electronic_permittivity": 8.44, "refractive_index": 2.91, "principal_refractive_indices": [2.863, 2.927, 2.927], "birefringence": 0.064, "reflectance_below_the_gap": 0.238, "electronic_polarisability_Å3_per_formula_unit": 27.7, "electronic_permittivity_tensor": [[8.57, 0, 0], [0, 8.57, 0], [0, 0, 8.2]], "born_charges_e": [{"site": "Ba", "mean": 2.65, "tensor": [[2.34, 0, 0], [0, 2.83, 0], [0, 0, 2.77]]}, {"site": "Sb", "mean": -3.54, "tensor": [[-3.7, 0, 0], [0, -3.7, 0], [0, 0, -3.21]]}, {"site": "N", "mean": -4.4, "tensor": [[-4.05, 0, 0], [0, -4.05, 0], [0, 0, -5.1]]}]}, "structure": {"cell": {"a": 7.529, "c": 6.627}, "sites": [["Ba", "6h", 0.8396, 0.6792, 0.25], ["Sb", "2c", "1/3", "2/3", 0.25], ["N", "2a", 0, 0, 0]], "relaxed_in": "r²SCAN+rVV10", "starting_structure": "a calculated one from the Materials Project"}, "ground_state": {"method": "r²SCAN+rVV10", "program": "dft", "energy_above_hull_meV_per_atom": 0, "magnetic_order": "none"}, "notes_on_the_results": {"notes": ["Where the gap without exact exchange is narrow or closed, as it is here, HSE06's electronic permittivity can be far off.", "The remaining notes are on the crystal's structure and ground state.", "Learned potentials relaxed some other structures of this formula and put them higher, and DFT didn't calculate them, so one may still be lower."]}, "run_times": {"this_property": ["HSE06 single point (10 atoms, 36 k-points): 12 s on 16 vCPUs (AMD EPYC).", "HSE06 DFPT permittivity and Born charges with their ground state (10 atoms, 36 k-points, 6×6×6 k-mesh for the field's response in a reduced basis, 2×2×2 k-mesh for the exact exchange in that response): 13 min on 32 vCPUs (AMD EPYC).", "Together these used 7.2 vCPU-hours."]}}